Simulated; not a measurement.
{"material": "amorphous SiO₂/largely crystalline HfO₂ with an oxide layer of 50% P and 50% Tc", "family": "dipole layers between amorphous silica and largely crystalline hafnia", "design": {"dopant": "P", "codopant": "Tc", "share": 50}, "added_cations_1e14_per_cm2": {"P": 3.63, "Tc": 3.63}, "method": "Learned potentials made this structure. NEP89 quenched the two films, and PET-MAD relaxed them, and then, with every mass set to 25 u, melted the middle of the stack at 5000 K, held it at 3200 K for 4.5 ps, cooled it to 1400 K in 9 ps and then to 100 K, and relaxed it. r²SCAN at 500 eV (PAW, Γ point, dipole correction) then relaxed it for up to 12 steps, towards 0.12 eV/Å. Atoms tagged 0 stayed where the potentials put them, and those tagged 2 moved as one body. The undoped stacks' and crystalline oxides' values were calculated beforehand in the DFT code, with the same PAW files. A threshold shift is the vacuum step of a blank, which is the same stack with a layer of HfO₂, less this stack's. In trials with P alone, no chain of bonds joined the silica to the hafnia in 3 of 16 cells. The shift of such a cell is that of two separate faces with the oxide between them, and not of a bonded gate stack. In trials with Tc alone, no chain of bonds joined the silica to the hafnia in 8 of 11 cells. The shift of such a cell is that of two separate faces with the oxide between them, and not of a bonded gate stack.", "check_against_measurements": "This method missed its check: for six elements, differences between mean shifts were 0.32 V off, where 0.25 was allowed and predicting no change gives 0.44. That supports a large change's direction, and not its size. The other quantities are unchecked. No measured shift was compared for P. No measured shift was compared for Tc.", "limits": "There is no silicon channel, gate metal or fixed charge, and the layer was put at the interface by hand. The potentials have no explicit long-range electrostatics. PET-MAD's energies favour large dipoles more than r²SCAN's do, so it probably exaggerates differences between layers. The slab's free faces can set its gap. The melt's height is fixed by an assumed volume for each oxide, which the added thickness mostly repeats.", "note": "This is one small glass. Its step scatters from glass to glass by 0.6 to 1.2 V, depending on the layer, so only the mean of many is a prediction. A state's shares are as the DFT code divides it among the atoms, and another division would give other shares.", "zero_of_the_shifts": "The blank only adds HfO₂ to HfO₂, which should shift nothing, yet its vacuum step lies 0.26 ± 0.05 V from that of the stack with no layer, for an unknown cause. So the zero of these shifts is unsure by about that much, and those from the blank were mostly more negative than the measured ones.", "left_out_of_the_mean_because": "the gap was under 0.2 eV", "r2SCAN": {"vacuum_step_hafnia_less_silica_eV": -3.361, "slab_gap_eV": 0.076, "highest_filled_state_shares": {"Si": 0.04, "O": 0.96, "Hf": 0.0, "Tc": 0.0, "P": 0.0}, "lowest_empty_state_shares": {"Si": 0.0, "O": 0.49, "Hf": 0.03, "Tc": 0.47, "P": 0.0}, "threshold_shift_V": 1.566, "largest_force_left_eV_per_angstrom": 0.099, "dopants": {"P": {"effective_coordination_number": 3.91, "oxygen_bond_angstrom": 1.533, "share_of_its_oxygens_on_Si": 0.0, "share_of_its_oxygens_on_Hf": 0.69}, "Tc": {"effective_coordination_number": 3.83, "oxygen_bond_angstrom": 1.742, "share_of_its_oxygens_on_Si": 0.0, "share_of_its_oxygens_on_Hf": 0.44}}, "Si_O_Si_bridges": 48, "oxygens_on_one_Si": 0, "O_O_bonds": 0}, "structure_from_the_learned_potentials": {"cell_angstrom": [10.5, 10.5, 31.0], "elements": "Si O O Si O O Si O O O O O O O O O O O Si Si O Si O O O O Si Si O O Si O O Si Si O Si O Si Si O O O O Si Si O O O O O O O Si Si O O O Si Si Si O O Si O O O Si O O O Si O O O O Hf O O O O Hf O O O O Hf O O O O O O Hf O Hf O O Hf O O O O Hf Hf Hf Hf Hf O Hf Hf Hf Hf O Hf Hf Hf O Hf O O O O Hf O Hf O O O O O O O O O O Hf O O Hf O Hf O O O Tc O O O O O O O O Tc O O O P O P O O O P Tc O O Tc O O P O O O O", "tags": "00100110100011011001000010011011101100100111100001101101110010010111010111121121111211222212122221221222112121112122112211122111221212221122211211111111111111111111111111111111", "positions_angstrom": [[9.808, 4.388, 5.835], [6.827, 3.411, 7.629], [9.674, 6.604, 11.914], [0.954, 9.727, 6.283], [6.502, 7.398, 5.287], [4.904, 6.741, 9.688], [2.998, 4.507, 8.997], [2.878, 5.903, 8.191], [8.603, 7.594, 9.611], [0.759, 0.532, 5.297], [5.803, 4.938, 5.839], [9.678, 7.114, 7.291], [5.286, 5.645, 12.046], [4.34, 0.921, 11.323], [9.866, 4.404, 7.45], [3.016, 8.349, 9.022], [9.658, 1.235, 11.749], [4.779, 7.23, 7.124], [6.358, 0.833, 6.271], [8.676, 0.172, 10.986], [8.28, 4.0, 5.441], [10.03, 7.358, 5.728], [0.396, 3.266, 5.343], [7.738, 0.859, 7.17], [6.248, 4.379, 10.113], [0.888, 8.255, 5.602], [6.811, 3.658, 6.033], [9.682, 7.827, 10.828], [2.298, 9.86, 11.043], [4.859, 0.7, 6.987], [10.461, 4.024, 8.887], [3.117, 7.33, 11.475], [6.036, 2.758, 12.003], [3.263, 0.778, 7.421], [5.836, 3.389, 8.929], [3.242, 4.859, 10.568], [3.914, 7.117, 8.467], [10.159, 9.804, 7.305], [5.86, 1.472, 11.065], [6.037, 6.415, 6.482], [4.265, 3.652, 8.448], [10.468, 3.819, 12.0], [5.944, 1.866, 9.49], [1.567, 3.832, 8.776], [4.167, 6.138, 11.019], [0.844, 1.93, 6.148], [7.196, 6.24, 7.641], [6.655, 10.052, 5.29], [10.175, 5.834, 5.161], [1.724, 1.884, 11.153], [9.888, 5.18, 9.87], [2.39, 1.992, 6.711], [0.717, 7.955, 10.311], [2.87, 0.818, 10.632], [7.415, 8.677, 5.684], [9.145, 9.202, 11.506], [10.059, 2.683, 9.71], [3.081, 0.939, 9.022], [9.21, 0.554, 7.817], [8.287, 7.394, 8.059], [0.162, 2.388, 11.199], [6.299, 2.237, 5.426], [8.869, 8.301, 5.04], [2.279, 8.351, 10.49], [10.222, 1.77, 7.347], [7.983, 4.679, 11.875], [7.096, 0.419, 11.321], [6.372, 4.363, 11.847], [7.6, 8.695, 7.326], [8.955, 0.271, 9.382], [2.43, 9.941, 6.951], [9.482, 5.04, 11.459], [10.389, 0.693, 19.864], [7.696, 0.614, 19.786], [6.522, 5.388, 22.307], [6.352, 8.944, 25.949], [6.986, 4.01, 20.805], [8.123, 5.134, 15.219], [2.854, 8.947, 25.951], [9.635, 5.659, 22.292], [6.038, 7.858, 21.769], [1.619, 5.322, 18.165], [4.862, 9.928, 19.994], [4.599, 6.542, 23.947], [8.86, 2.949, 21.01], [8.655, 5.655, 17.839], [4.597, 2.544, 25.523], [9.851, 6.506, 25.908], [1.101, 9.266, 24.138], [2.851, 3.692, 25.96], [0.399, 10.386, 15.612], [6.348, 1.251, 25.894], [8.699, 0.554, 14.356], [2.851, 10.381, 24.417], [1.093, 1.296, 23.938], [6.353, 10.382, 24.421], [4.597, 1.291, 23.937], [0.173, 8.558, 18.744], [9.852, 10.386, 24.424], [9.852, 8.949, 25.955], [9.814, 0.248, 22.339], [4.602, 9.264, 24.132], [8.101, 1.295, 23.941], [4.603, 7.798, 25.527], [1.162, 0.426, 21.503], [7.973, 1.189, 21.738], [1.098, 2.544, 25.528], [9.019, 9.622, 19.229], [6.346, 3.692, 25.95], [0.993, 5.898, 21.723], [7.983, 7.121, 21.893], [0.064, 2.776, 19.829], [8.104, 7.798, 25.528], [6.699, 3.362, 18.907], [6.349, 5.132, 24.427], [2.85, 5.133, 24.433], [5.164, 4.579, 18.075], [6.221, 10.353, 22.26], [1.102, 7.8, 25.533], [9.849, 1.253, 25.898], [9.314, 2.942, 18.261], [0.845, 7.703, 21.009], [8.046, 8.376, 14.963], [9.851, 5.136, 24.434], [8.104, 6.544, 23.946], [7.457, 1.734, 17.958], [6.466, 2.486, 21.807], [8.694, 8.675, 20.986], [8.102, 4.018, 24.141], [8.105, 9.267, 24.135], [2.865, 5.34, 22.268], [2.851, 6.505, 25.904], [0.74, 4.85, 20.017], [2.847, 1.25, 25.889], [1.1, 4.019, 24.146], [6.354, 6.502, 25.898], [9.255, 4.097, 16.549], [3.258, 10.363, 22.204], [4.596, 4.015, 24.136], [8.099, 2.546, 25.528], [9.848, 3.695, 25.96], [4.658, 6.178, 21.764], [2.03, 9.603, 20.052], [1.097, 6.547, 23.95], [3.689, 7.937, 21.482], [6.41, 8.378, 14.667], [5.164, 8.746, 16.17], [5.923, 4.395, 16.201], [7.952, 2.412, 16.206], [1.474, 2.258, 21.179], [7.979, 8.041, 18.418], [7.818, 6.099, 20.095], [6.087, 8.409, 13.041], [2.202, 7.195, 18.983], [2.771, 2.061, 17.288], [6.285, 4.34, 13.731], [1.665, 3.144, 18.32], [2.437, 2.592, 15.747], [7.69, 6.556, 18.563], [3.413, 5.182, 17.554], [5.293, 10.344, 16.155], [6.247, 6.316, 18.152], [4.336, 2.567, 17.964], [8.923, 0.259, 17.357], [6.606, 5.053, 14.993], [9.592, 0.924, 15.704], [6.051, 6.546, 15.0], [6.124, 0.318, 17.353], [4.739, 9.438, 21.556], [0.476, 5.086, 16.652], [5.074, 4.952, 20.206], [1.376, 8.298, 19.647], [10.347, 2.504, 15.539], [2.07, 0.601, 17.71], [4.022, 0.602, 16.053], [6.163, 10.339, 14.84]]}, "structure_after_r2SCAN": {"cell_angstrom": [10.5, 10.5, 31.0], "elements": "Si O O Si O O Si O O O O O O O O O O O Si Si O Si O O O O Si Si O O Si O O Si Si O Si O Si Si O O O O Si Si O O O O O O O Si Si O O O Si Si Si O O Si O O O Si O O O Si O O O O Hf O O O O Hf O O O O Hf O O O O O O Hf O Hf O O Hf O O O O Hf Hf Hf Hf Hf O Hf Hf Hf Hf O Hf Hf Hf O Hf O O O O Hf O Hf O O O O O O O O O O Hf O O Hf O Hf O O O Tc O O O O O O O O Tc O O O P O P O O O P Tc O O Tc O O P O O O O", "tags": "00100110100011011001000010011011101100100111100001101101110010010111010111121121111211222212122221221222112121112122112211122111221212221122211211111111111111111111111111111111", "positions_angstrom": [[9.808, 4.388, 5.835], [6.827, 3.411, 7.629], [9.706, 6.632, 11.916], [0.954, 9.727, 6.283], [6.502, 7.398, 5.287], [4.892, 6.717, 9.7], [2.998, 4.502, 8.984], [2.878, 5.903, 8.191], [8.609, 7.59, 9.619], [0.759, 0.532, 5.297], [5.803, 4.938, 5.839], [9.678, 7.114, 7.291], [5.306, 5.588, 12.054], [4.342, 0.995, 11.361], [9.866, 4.404, 7.45], [3.03, 8.349, 9.037], [9.655, 1.262, 11.75], [4.779, 7.23, 7.124], [6.358, 0.833, 6.271], [8.675, 0.196, 10.986], [8.28, 4.0, 5.441], [10.03, 7.358, 5.728], [0.396, 3.266, 5.343], [7.738, 0.859, 7.17], [6.264, 4.404, 10.044], [0.888, 8.255, 5.602], [6.811, 3.658, 6.033], [9.689, 7.857, 10.822], [2.377, 9.853, 11.082], [4.859, 0.7, 6.987], [10.489, 4.035, 8.869], [3.104, 7.29, 11.476], [6.073, 2.82, 12.007], [3.263, 0.778, 7.421], [5.828, 3.38, 8.896], [3.252, 4.826, 10.565], [3.914, 7.117, 8.467], [10.159, 9.804, 7.305], [5.868, 1.51, 11.085], [6.037, 6.415, 6.482], [4.265, 3.652, 8.448], [10.494, 3.835, 12.013], [5.946, 1.884, 9.512], [1.584, 3.8, 8.76], [4.166, 6.104, 11.029], [0.844, 1.93, 6.148], [7.196, 6.24, 7.641], [6.655, 10.052, 5.29], [10.175, 5.834, 5.161], [1.716, 1.874, 11.138], [10.007, 5.225, 9.864], [2.39, 1.992, 6.711], [0.724, 8.014, 10.324], [2.887, 0.823, 10.637], [7.415, 8.677, 5.684], [9.13, 9.222, 11.516], [10.039, 2.725, 9.72], [3.103, 0.928, 9.033], [9.21, 0.554, 7.817], [8.287, 7.394, 8.059], [0.164, 2.406, 11.19], [6.299, 2.237, 5.426], [8.869, 8.301, 5.04], [2.297, 8.354, 10.501], [10.222, 1.77, 7.347], [8.028, 4.719, 11.765], [7.1, 0.456, 11.355], [6.433, 4.392, 11.713], [7.6, 8.695, 7.326], [8.952, 0.285, 9.39], [2.43, 9.941, 6.951], [9.551, 5.074, 11.428], [11.192, 0.549, 19.867], [8.537, 0.438, 19.806], [7.386, 5.213, 22.318], [7.217, 8.778, 25.956], [7.813, 3.823, 20.812], [8.752, 4.9, 15.071], [3.719, 8.781, 25.958], [10.492, 5.484, 22.293], [6.901, 7.684, 21.816], [2.367, 5.176, 18.104], [5.76, 9.705, 19.994], [5.464, 6.375, 23.954], [9.708, 2.807, 20.975], [9.28, 5.478, 17.73], [5.462, 2.377, 25.53], [10.715, 6.339, 25.915], [1.966, 9.1, 24.145], [3.715, 3.526, 25.968], [1.162, 10.234, 15.521], [7.213, 1.084, 25.901], [9.382, 0.373, 14.374], [3.716, 10.215, 24.424], [1.958, 1.13, 23.945], [7.218, 10.216, 24.428], [5.461, 1.125, 23.944], [0.989, 8.382, 18.798], [10.717, 10.219, 24.431], [10.717, 8.783, 25.963], [10.681, 0.08, 22.351], [5.466, 9.098, 24.139], [8.966, 1.128, 23.949], [5.467, 7.631, 25.534], [1.986, 0.3, 21.469], [8.9, 1.061, 21.709], [1.963, 2.377, 25.535], [9.814, 9.434, 19.195], [7.21, 3.526, 25.958], [1.842, 5.698, 21.707], [8.856, 6.933, 21.886], [0.905, 2.628, 19.739], [8.968, 7.632, 25.535], [7.468, 3.177, 18.934], [7.214, 4.966, 24.434], [3.714, 4.967, 24.44], [5.917, 4.413, 18.146], [7.047, 10.171, 22.246], [1.966, 7.634, 25.54], [10.714, 1.087, 25.905], [10.102, 2.834, 18.214], [1.699, 7.527, 21.059], [8.717, 8.264, 14.728], [10.716, 4.969, 24.441], [8.969, 6.378, 23.953], [8.299, 1.596, 17.97], [7.353, 2.299, 21.844], [9.527, 8.496, 20.972], [8.966, 3.852, 24.148], [8.97, 9.1, 24.142], [3.718, 5.193, 22.28], [3.716, 6.338, 25.911], [1.536, 4.709, 19.988], [3.712, 1.084, 25.896], [1.965, 3.853, 24.153], [7.219, 6.336, 25.905], [9.961, 3.962, 16.432], [4.155, 10.208, 22.189], [5.461, 3.849, 24.143], [8.964, 2.38, 25.535], [10.713, 3.528, 25.967], [5.518, 6.004, 21.792], [2.858, 9.429, 20.085], [1.962, 6.38, 23.957], [4.568, 7.766, 21.424], [7.056, 8.228, 14.695], [5.942, 8.618, 16.353], [6.697, 4.264, 16.312], [8.685, 2.265, 16.2], [2.291, 2.129, 21.145], [8.762, 7.866, 18.406], [8.664, 5.919, 20.082], [6.558, 8.191, 13.115], [3.012, 7.021, 19.015], [3.536, 1.86, 17.25], [6.578, 4.394, 13.804], [2.431, 3.022, 18.271], [3.206, 2.43, 15.722], [8.418, 6.39, 18.56], [4.182, 5.009, 17.578], [6.019, 10.185, 16.266], [6.937, 6.202, 18.289], [5.039, 2.403, 18.028], [9.737, 0.098, 17.35], [7.212, 4.923, 15.016], [10.353, 0.763, 15.657], [6.777, 6.473, 15.21], [6.896, 0.249, 17.383], [5.601, 9.263, 21.568], [1.189, 4.939, 16.625], [5.885, 4.748, 20.273], [2.201, 8.121, 19.688], [11.07, 2.366, 15.469], [2.694, 0.491, 17.741], [4.713, 0.407, 16.217], [6.774, 10.185, 14.885]]}, "run_times": ["melt and quench of 2 cells with the learned potential PET-MAD, 64 runs (176 atoms): 3,109 to 8,227 s each on 4 vCPUs (AMD EPYC, Intel Xeon).", "r²SCAN relaxation, 126 runs (176 atoms): 161 to 2,006 s each on 16 vCPUs (AMD EPYC, Intel Xeon).", "HSE06 single point, 3 runs (176 atoms): 823 to 1,023 s each on 16 vCPUs (AMD EPYC)."]}